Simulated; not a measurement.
{"formula": "Ba3P14", "space_group": "P2_1/c", "property": "lattice thermal conductivity", "of": {"temperature_K": 300}, "method": {"name": "the phonons' Boltzmann equation with three-phonon, four-phonon and isotope scattering, and wave-like tunnelling between branches, on forces from r²SCAN", "program": "The DFT code, phono3py 4.13 and FourPhonon 1.3, with our own scripts for the force constants", "known_error": "In our test of r²SCAN near 300 K on 44 crystals that are bonded in three dimensions, it lay typically 13% above single crystals' measured values and 50% above polycrystals', and one in ten was off by a factor of 2."}, "notes": ["The conductivity is a mean over directions, for the perfect lattice as it is at 0 K, whether or not that survives to this temperature.", "The force constants were fitted to the forces in 70 randomly displaced supercells, with Born charges found by perturbation theory with r²SCAN.", "The strongest bonds set the cubic forces' share, which says little of a loosely held atom.", "The carriers' medians are weighted by the heat that each mode carries, and that of the free path needn't be the product of the other two. These medians follow whichever modes still carry the heat, so more scattering can raise them.", "Branches are counted from the lowest at each wavevector.", "The phonons' mesh has 105 wavevectors, and a listed mode's share of the heat is that of all its equivalent wavevectors together. The modes nearest Γ also stand for the longer waves that the mesh misses, so their shares, and those of the lowest frequencies, depend on the mesh.", "Tunnelling between branches is in the conductivity, and is left out of the shares of the heat and of the medians.", "An element's sites are numbered in the order in which the structure lists them.", "Wavevectors q are in the reciprocal axes of the conventional cell.", "The remaining notes are on the crystal's structure and ground state.", "The gap in r²SCAN is typically 20 to 30% too narrow, by our tests."], "values": {"conductivity_W_per_m_K": 0.71, "conductivity_by_axis_W_per_m_K": {"a": 0.85, "b": 0.6, "c": 0.7}, "principal_conductivities_W_per_m_K": [0.6, 0.68, 0.85], "isotopically_pure_conductivity_W_per_m_K": 0.71, "conductivity_in_100_nm_grains_W_per_m_K": 0.6, "conductivity_by_axis_within_one_100_nm_grain_W_per_m_K": {"a": 0.7, "b": 0.53, "c": 0.58}, "frequency_below_which_heat_is_carried_in_100_nm_grains_cm-1": {"50%": 32, "90%": 83}, "percent_of_heat_by_the_lowest_three_branches_in_100_nm_grains": 56, "lattice_thermal_diffusivity_mm2_per_s": 0.51, "isochoric_heat_capacity_MJ_per_m3_K": 1.39, "heat_carriers": {"median_free_path_nm": 15, "median_speed_km_per_s": 1.7, "median_lifetime_ps": 8.6, "percent_of_heat_capacity_that_carries_half_the_heat": 0.69}, "frequency_below_which_heat_is_carried_cm-1": {"50%": 28, "90%": 78}, "percent_of_heat_by_frequency_cm-1": {"0 to 20": 24, "20 to 30": 28, "30 to 40": 16, "40 to 50": 9, "50 to 60": 4, "60 to 70": 5, "70 to 80": 4, "80 to 90": 4, "90 to 100": 2, "over 100": 4}, "percent_of_heat_by_branch": {"1": 26, "2": 18, "3": 19, "4": 4, "5": 5, "6": 2, "7 to 102": 26}, "modes_that_carry_the_most_heat": [{"branch": 3, "at": "q = (1/7, 0, −1/5)", "equivalent_wavevectors": 2, "frequency_cm-1": 28, "speed_km_per_s": 3.5, "lifetime_ps": 16, "percent_of_heat": 5.2}, {"branch": 3, "at": "q = (0, 0, 1/5)", "equivalent_wavevectors": 2, "frequency_cm-1": 20, "speed_km_per_s": 3.0, "lifetime_ps": 24, "percent_of_heat": 5.0}, {"branch": 1, "at": "q = (0, 0, 1/5)", "equivalent_wavevectors": 2, "frequency_cm-1": 12, "speed_km_per_s": 1.9, "lifetime_ps": 43, "percent_of_heat": 3.6}, {"branch": 1, "at": "q = (1/7, 0, −1/5)", "equivalent_wavevectors": 2, "frequency_cm-1": 14, "speed_km_per_s": 1.9, "lifetime_ps": 33, "percent_of_heat": 3.1}, {"branch": 3, "at": "q = (1/7, 0, 0)", "equivalent_wavevectors": 2, "frequency_cm-1": 30, "speed_km_per_s": 3.2, "lifetime_ps": 12, "percent_of_heat": 3.0}, {"branch": 1, "at": "q = (0, 1/3, 0)", "equivalent_wavevectors": 2, "frequency_cm-1": 17, "speed_km_per_s": 1.9, "lifetime_ps": 20, "percent_of_heat": 2.5}, {"branch": 1, "at": "q = (0, 1/3, 1/5)", "equivalent_wavevectors": 4, "frequency_cm-1": 19, "speed_km_per_s": 1.8, "lifetime_ps": 14, "percent_of_heat": 2.2}, {"branch": 1, "at": "q = (1/7, 1/3, −1/5)", "equivalent_wavevectors": 4, "frequency_cm-1": 21, "speed_km_per_s": 1.8, "lifetime_ps": 14, "percent_of_heat": 2.1}], "heat_capacity_weighted_anharmonic_linewidth_percent_of_frequency": 2.5, "cubic_forces_at_classical_thermal_displacements_percent_of_harmonic": 17, "four_phonon_percent_of_heat_carrying_phonons_scattering": 10, "tunnelling_percent_of_conductivity": 18}, "structure": {"cell": {"a": 6.563, "b": 13.136, "c": 12.097, "beta": 122.28}, "sites": [["Ba", "2a", 0, 0, 0], ["Ba", "4e", 0.1783, 0.1518, 0.3841], ["P", "4e", 0.0534, 0.1512, 0.6494], ["P", "4e", 0.263, 0.2247, 0.1431], ["P", "4e", 0.2807, 0.011, 0.686], ["P", "4e", 0.296, 0.0864, 0.8557], ["P", "4e", 0.3732, 0.7141, 0.7258], ["P", "4e", 0.3884, 0.6815, 0.5525], ["P", "4e", 0.4083, 0.5632, 0.8142]], "relaxed_in": "r²SCAN", "starting_structure": "a measured one from the Crystallography Open Database"}, "ground_state": {"method": "r²SCAN", "program": "dft", "energy_above_hull_meV_per_atom": 0, "magnetic_order": "none"}, "notes_on_the_results": {"notes": ["The direction of the lowest principal value lies along b.", "The conductivity would be 10% higher without four-phonon scattering, and unchanged in the relaxation-time approximation.", "Our own correction for the longest sound waves, which phono3py's mesh samples poorly, gives 15% of the conductivity.", "The grains' walls are taken to scatter every phonon. The conductivity in grains includes 0.13 W/(m K) of tunnelling, which was calculated again with the walls' scattering added to the modes' widths. The values by axis within one grain include tunnelling.", "Tunnelling isn't calculated again for the mean values without four-phonon scattering and with one isotope of each element, but is held at 0.13 W/(m K).", "By the fitted force constants, the lowest optical mode at Γ is 41 cm⁻¹, with 82% of its kinetic energy on Ba (61% on Ba2 and 21% on Ba1) and 18% on P; and the lowest mode of the waves that double the cell, at q = (0, 1/2, 0), is 25 cm⁻¹, moving the atoms mostly along c, with 53% of its kinetic energy on Ba (38% on Ba2 and 15% on Ba1) and 47% on P. Under 40 cm⁻¹ the fit can be off by tens of cm⁻¹, and can hide a weak instability. A mode can be low because its atoms are heavy, so these shares needn't show which atom is held most loosely.", "A separate calculation of its harmonic spectrum, by frozen waves, found no imaginary mode at its own wavevectors."]}, "run_times": {"this_property": ["Drawing of randomly displaced supercells: 3 s on 4 vCPUs (AMD EPYC).", "r²SCAN single point, 74 runs: from 9 s (102 atoms, 3 k-points) to 1.8 min (170 atoms, 2×2×2 k-mesh) on 16 vCPUs, summing to 34 min.", "r²SCAN DFPT permittivity and Born charges with their ground state (34 atoms, 16 k-points, further k-points of its own for the field's response): 2.3 min on 16 vCPUs (AMD EPYC).", "phono3py and FourPhonon, phonon Boltzmann transport with three-phonon scattering and randomly sampled four-phonon processes, after a fit of force constants to given forces (34 atoms, 105 three-phonon q-points): 12 min on 16 vCPUs (AMD EPYC).", "Together these used 13 vCPU-hours."]}}